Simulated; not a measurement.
{"formula": "La3Ta2N5S2", "space_group": "I4/mmm", "property": "refractive index and optical absorption", "method": {"name": "r²SCAN by independent particles, moved to HSE06's gap, without excitons, local fields, phonons or spin–orbit coupling", "program": "dft", "known_error": "In our tests on 54 crystals with direct gaps over 1.2 eV, it missed the refractive index measured below the gap by 3% on average, while Abbe numbers were about a quarter too high, and absorption near the edge was often only half the measured."}, "notes": ["r²SCAN misplaces the f levels of La, so the transitions from or to them are unreliable.", "The onsets share the error of HSE06's gap. In our tests on 150 semiconductors to which it gave 1 to 4 eV, HSE06 missed the measured gap by 0.3 eV on average, and was up to about 1 eV too narrow in ionic ones."], "caution": "Some of these results are doubtful; see the notes after them.", "values": {"refractive_index_at_long_wavelengths": 3.06, "electronic_permittivity": 9.37, "refractive_index_at_589_nm": 3.28, "refractive_index_at_589_nm_by_polarisation": {"across c": 3.34, "along c": 3.19}, "birefringence_at_long_wavelengths": 0.3, "birefringence_at_589_nm": 0.151, "abbe_number": null, "onset_of_direct_absorption_at_1_per_μm_eV": 1.23, "onset_above_band_gap_eV": 0.16, "onset_of_direct_absorption_at_10_per_μm_eV": 2.17, "direct_absorption_at_589_nm_per_μm": 9.5, "efficiency_of_an_ideal_solar_cell_0.5_μm_thick_by_direct_absorption_percent": 26.8}, "structure": {"cell": {"a": 4.097, "c": 23.23}, "sites": [["La", "2a", 0, 0, 0], ["La", "4e", 0, 0, 0.1664], ["Ta", "4e", 0, 0, 0.416], ["N", "2b", 0, 0, 0.5], ["N", "8g", 0, 0.5, 0.0921], ["S", "4e", 0, 0, 0.298]], "relaxed_in": "r²SCAN", "starting_structure": "a calculated one from the Alexandria database"}, "ground_state": {"method": "r²SCAN", "program": "dft", "energy_above_hull_meV_per_atom": 0, "magnetic_order": "none"}, "notes_on_the_results": {"notes": ["Every transition is moved up by 0.49 eV, which makes the least direct gap 1.22 eV, as in HSE06. The band gap in HSE06 is 1.07 eV, and without phonons nothing is absorbed between the two.", "The transition across r²SCAN's least direct gap, at Γ, is allowed: its Kane energy 2|p|²/m is 1.94 eV, as a mean over polarisations (2.9 across c and 0.00 along c). That is summed over the 2 transitions within about 0.03 eV of the lowest.", "Some polarisation reaches 1 per μm at 1.22 eV, and at 2.06 eV all of them do, a spread of 0.84 eV. By axis, it is first reached at 1.22 eV across c and 2.06 eV along c.", "Up to 8 eV, the mean ε₂, smoothed, has peaks of 11 at 4.9 eV and 9.1 at 6.5 eV.", "Light of 589 nm lies above the direct gap, so the index there is the real part of a complex one, which we haven't tested and which can change fast with the wavelength. The mean index doesn't rise from 656 nm to 486, where it is 3.38 and 3.36, so it has no Abbe number.", "Sunlight (AM1.5G) offers 45.0 mA/cm² above the band gap of 1.07 eV, of which a film 500 nm thick on a mirror, with no reflection at its front, absorbs 37.8 by direct transitions. With only the radiative loss of a perfect absorber with that gap, a film's efficiency would be 26.8%.", "Spin–orbit coupling, which is left out, narrows the least direct gap by 0.13 eV, and may move the onsets by as much.", "The remaining notes are on the crystal's structure and ground state.", "At its size, the gap in r²SCAN is typically 20 to 40% too narrow, by our tests, and can be under half the real one."]}, "run_times": {"this_property": ["HSE06 single point with band energies (12 atoms, 147 k-points, bands at 3 k-points): 40 s on 16 vCPUs (AMD EPYC).", "HSE06 single point (12 atoms, 147 k-points): 62 s on 16 vCPUs (AMD EPYC).", "r²SCAN single point with independent-particle optics, 2 runs (12 atoms, 243 k-points): 19 s (1 k-point for the optics, 63 empty bands) and 3.8 min (87 empty bands) on 4 vCPUs (AMD EPYC).", "Together these used 44 vCPU-minutes."]}}